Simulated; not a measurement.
{"formula": "Na2CaMgF6", "space_group": "P2_1/c", "property": "orbital make-up of the electronic states", "method": {"name": "r²SCAN, with Löwdin's projections of the states", "program": "our DFT code", "known_error": "In our tests on 61 crystals, our DFT code and VASP agreed within 0.05 eV on a centre and 1 point on a share nine times in ten, but another choice of orbitals often changes a share by 10 to 60% of itself, and typically moves a centre by 0.1 eV, or by 0.3 for an early metal's d and 0.7 for a metal's p."}, "notes": ["Our DFT code projects the states on free atoms' orbitals, made orthogonal by Löwdin's method, and our own script averages over energy, so counts and shares are approximate.", "A shell's centre is the mean energy of the middle 80% of its filled states, over all its element's atoms, and its marks are the means around their 10% and 90% points. Its count includes its share of the bonds, so a formally empty shell has one too.", "What a shell has below the lowest energy that is counted, as in the 2s bands of N, O and F, is left out, so its count can be short.", "Energies are from the valence-band top, and states are counted down to −12 eV. A shell may have gaps between its marks, so its centre is a mean and needn't be a level. Weight in a distant band can pull a mark far out, and the centre too.", "The shares of the highest filled and the lowest empty state are means over any states that are degenerate with them. Those within 0.3 eV can differ, since a flatter band nearby can outweigh that state.", "The empty d shell of Ca is projected on for the shares, and not for the counts.", "The d shell of Ca is wide enough to take in part of the neighbours' states, so its weight in the filled states can be too high.", "The remaining notes are on the crystal's structure and ground state.", "The gap of a halide in r²SCAN is typically 25 to 35% too narrow, by our tests."], "caution": "Some of these results are doubtful; see the notes after them.", "structure": {"cell": {"a": 5.5, "b": 5.749, "c": 9.651, "beta": 124.35}, "sites": [["Na", "4e", 0.2654, 0.0584, 0.7475], ["Ca", "2a", 0, 0, 0], ["Mg", "2d", 0.5, 0, 0.5], ["F", "4e", 0.1449, 0.0574, 0.2669], ["F", "4e", 0.2668, 0.6806, 0.0594], ["F", "4e", 0.3963, 0.2109, 0.0704]], "relaxed_in": "r²SCAN", "starting_structure": "a calculated one from the Alexandria database"}, "values": {"filled_shells": {"F 2p": {"electrons_per_atom": 5.8, "centre_eV": -0.88, "lower_mark_eV": -1.9, "upper_mark_eV": -0.1}}, "shares_within_0.3_eV_of_the_valence_band_top_percent": {"F 2p": 99, "Ca 3d": 1, "the rest": 1}, "shares_within_0.3_eV_of_the_conduction_band_bottom_percent": {"F 2p": 1, "Ca 3d": 1, "the rest": 98}, "shares_of_the_highest_filled_state_percent": {"F 2p": 99, "the rest": 1}, "shares_of_the_lowest_empty_state_percent": {"the rest": 100}}, "ground_state": {"method": "r²SCAN", "program": "our DFT code", "energy_above_hull_meV_per_atom": 41, "magnetic_order": "none"}, "notes_on_the_results": {"notes": ["The rest of the states lies in shells that aren't named, such as most elements' outer s, or in no orbital, as between the atoms. At the conduction-band bottom it is so large that the named shells are a poor description. Most metals' empty p shells aren't projected on, so their neighbours' counts and shares take in part of that weight."]}, "run_times": {"this_property": ["Our DFT code, r²SCAN single point with density of states, 2 runs (20 atoms, 100 k-points, 700-point k-mesh for the density of states): 52 to 80 s each on 16 vCPUs (Intel Xeon).", "Of these, the runs added for the analysis of the shells (methods run: r²SCAN) used 21 vCPU-minutes.", "Of these, the runs added for the analysis of the band edges (methods run: r²SCAN) used 14 vCPU-minutes.", "A calculation may also rest on runs that weren't added for it."]}}